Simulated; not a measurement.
{"formula": "In2Ga6Sn", "space_group": "P-3m1", "property": "relaxed structure and formation energy", "method": {"name": "r²SCAN", "program": "dft", "known_error": "On alloys and other crystals with few anions or none in our tests, it missed measured formation enthalpies by 0.05 eV per atom and volumes by 1.5% on average. Its competing phases and elements may have used any of our builds. Put on one zero, their energies agreed within 0.13 meV per atom in nine of ten, but about one magnetic run in fifty ended in another state."}, "notes": ["A learned potential took the relaxation's first steps, and DFT finished it. No distortion of lower symmetry was looked for, except any that an order of spins or orbitals brings, so the crystal may be unstable against one.", "The values with spin–orbit coupling rest on a further run, with no atom moved. All the others leave it out.", "The hull is built from a list of measured and predicted phases of these elements, in the same method. Most of those were relaxed by a learned potential and then loosely by DFT, which in a few left the potential's cell as it was.", "The states at the Fermi level are averaged over about 0.1 eV.", "The formation energy is relative to tetragonal In, α-Ga and grey Sn.", "Our list of phases has no other structure of this formula, so none was compared.", "r²SCAN puts grey tin, the reference for Sn, about 0.1 eV per atom too far below white tin, the metal (against the real difference in Mehl et al., arXiv:2010.07168). So a metal's formation energy can be about 0.1 eV too high for each Sn atom, as our fit to measured intermetallics also finds, with a wide scatter. That changes its energy above the hull only where elemental Sn is a competing phase."], "caution": "Some of these results are doubtful; see the notes after them.", "values": {"formation_energy_eV_per_atom": 0.11, "energy_above_hull_meV_per_atom": 110, "cohesive_energy_eV_per_atom": 2.68, "band_gap_eV": 0.0, "states_at_fermi_level_per_eV_per_atom": 0.35, "unenhanced_sommerfeld_coefficient_mJ_per_K2_per_mol_of_atoms": 0.82, "density_g_per_cm3": 6.58, "volume_Å3_per_atom": 21.5, "magnetic_order": "none", "formation_energy_with_spin_orbit_eV_per_atom": 0.112, "band_gap_with_spin_orbit_eV": 0.0, "states_at_fermi_level_with_spin_orbit_per_eV_per_atom": 0.35, "dimensions_of_bonding": 3, "is_polar": false, "nearest_neighbours_Å": {"Ga–Ga": 2.69, "Ga–Sn": 2.86, "In–Ga": 3.3}, "neighbours": {"In": "12 Ga (6 at 3.30, 3 at 3.31 and 3 at 3.46 Å) and 3 Sn at 3.62 Å", "Ga": "4 Ga (2 at 2.69 and 2 at 2.70 Å), 1 Sn at 2.86 Å and 4 In (2 at 3.30, 1 at 3.31 and 1 at 3.46 Å) [2 more Ga at 3.39 Å]", "Sn": "6 Ga at 2.86 Å and 6 In at 3.62 Å [distorted icosahedron]"}, "shortest_distances_of_other_pairs_Å": {"In–In": 3.89}, "lowest_mixture_of_other_formulas": [{"formula": "Ga", "share_of_atoms": 0.667}, {"formula": "In", "share_of_atoms": 0.222}, {"formula": "Sn", "share_of_atoms": 0.111}], "energy_above_that_mixture_meV_per_atom": 110}, "structure": {"cell": {"a": 6.097, "c": 6.012}, "sites": [["In", "2d", "1/3", "2/3", 0.1386], ["Ga", "6i", 0.1856, 0.8144, 0.6529], ["Sn", "1a", 0, 0, 0]], "relaxed_in": "r²SCAN", "before_relaxation": {"source": "a calculated one from the Alexandria database", "space_group": "P-3m1", "cell": {"a": 6.029, "c": 6.396}, "sites": [["In", "2d", "1/3", "2/3", 0.1347], ["Ga", "6i", 0.1804, 0.8196, 0.6543], ["Sn", "1a", 0, 0, 0]]}}, "notes_on_the_results": {"notes": ["In a separate calculation of its elastic constants at 0 K, a strain lowered the structure's energy, so it came out mechanically unstable. These values are for it undistorted.", "No moments survive from a start with parallel spins."]}, "run_times": {"relaxation_and_ground_state": ["The learned potential PET-MAD, first guess at the structure, which DFT may not use (9 atoms): 11 s on 4 vCPUs (AMD EPYC).", "r²SCAN single point, 3 runs (9 atoms): from 9 s (180 k-points, light settings) to 11 s (180 k-points, spin-polarised, light settings) on 4 vCPUs (AMD EPYC), summing to 31 s.", "r²SCAN relaxation (9 atoms, 180 k-points, 7 steps): 22 s on 4 vCPUs (AMD EPYC).", "r²SCAN relaxation (9 atoms, 576 k-points, 4 steps): 11 s on 16 vCPUs (AMD EPYC).", "r²SCAN single point with band energies (9 atoms, 336 k-points, bands at 131 k-points): 8 s on 16 vCPUs (AMD EPYC).", "r²SCAN single point with density of states (9 atoms, 5×5×5 k-mesh, 10×10×10 k-mesh for the density of states): 17 s on 4 vCPUs (AMD EPYC).", "r²SCAN+SOC single point with density of states (9 atoms, 5×5×5 k-mesh, 10×10×10 k-mesh for the density of states): 24 s on 16 vCPUs (AMD EPYC).", "Together these used 17 vCPU-minutes."]}}